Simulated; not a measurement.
{"formula": "TiW", "space_group": "Cmmm", "property": "shifts of the vibrations at Γ with pressure", "method": {"name": "harmonic modes at Γ, from force constants by displacements in r²SCAN, in cells with 2% less and more volume, with the shape and atoms relaxed, in the same magnetic order", "program": "The DFT code, with our own scripts for the modes and their slopes", "known_error": "In our only test on a metal, Sb, the slope was nearly twice the measured one, while in 14 insulators without moments, half of 62 measured slopes, all under 10 cm⁻¹ per GPa, were met within 0.4."}, "notes": ["A Grüneisen parameter is −d ln ν/d ln V, and a slope is that times the frequency over the bulk modulus, both at zero pressure and 0 K.", "In our tests, two codes' Grüneisen parameters differed by up to 0.15 for lines above 170 cm⁻¹, and mostly by up to 0.4 for those from 90 to 150, and none under 90 was compared. For a line near 90 cm⁻¹ that pressure softens fast, they were −5.9 and −4.4.", "In our tests on 20 non-magnetic metals in r²SCAN, 1.5 times the k-points along each axis changed the highest line's Grüneisen parameter by 3% or less in 18, and by 10 and 14% in the other two.", "The k-points can move a metal's low modes far: in our tests a denser mesh raised one by half in one metal, and made a large imaginary one real in another.", "The values leave out spin–orbit coupling."], "caution": "Some of these results are doubtful; see the notes after them.", "structure": {"cell": {"a": 4.454, "b": 15.877, "c": 4.537}, "sites": [["Ti", "2a", 0, 0, 0], ["Ti", "4i", 0, 0.1981, 0], ["Ti", "4j", 0, 0.0975, 0.5], ["W", "2c", 0.5, 0, 0.5], ["W", "4i", 0, 0.3987, 0], ["W", "4j", 0, 0.2981, 0.5]], "relaxed_in": "r²SCAN", "starting_structure": "a calculated one from the Open Quantum Materials Database"}, "values": {"highest_mode_slope_cm-1_per_GPa": 1.7, "highest_mode_gruneisen_parameter": 1.23, "least_gruneisen_parameter_of_modes_from_50_cm-1": 0.86, "modes": [{"frequency_cm-1": 92, "symmetry": "B3g", "allowed_in": "Raman", "gruneisen_parameter": 2.2, "slope_cm-1_per_GPa": 1.0, "kinetic_energy_and_motion": "W 91%"}, {"frequency_cm-1": 98, "symmetry": "B1u", "allowed_in": "infrared", "gruneisen_parameter": 1.8, "slope_cm-1_per_GPa": 0.9, "kinetic_energy_and_motion": "W 91%"}, {"frequency_cm-1": 101, "symmetry": "B3u", "allowed_in": "infrared", "gruneisen_parameter": 1.1, "slope_cm-1_per_GPa": 0.5, "kinetic_energy_and_motion": "W 83%, Ti 17%"}, {"frequency_cm-1": 104, "symmetry": "B1g", "allowed_in": "Raman", "gruneisen_parameter": 1.3, "slope_cm-1_per_GPa": 0.7, "kinetic_energy_and_motion": "W 83%, Ti 17%"}, {"frequency_cm-1": 130, "symmetry": "B3u", "allowed_in": "infrared", "gruneisen_parameter": 0.9, "slope_cm-1_per_GPa": 0.6, "kinetic_energy_and_motion": "W 86%"}, {"frequency_cm-1": 141, "symmetry": "B2u", "allowed_in": "infrared", "gruneisen_parameter": 1.7, "slope_cm-1_per_GPa": 1.2, "kinetic_energy_and_motion": "W 97%"}, {"frequency_cm-1": 141, "symmetry": "B3g", "allowed_in": "Raman", "gruneisen_parameter": 1.9, "slope_cm-1_per_GPa": 1.3, "kinetic_energy_and_motion": "W 92%"}, {"frequency_cm-1": 145, "symmetry": "Ag", "allowed_in": "Raman", "gruneisen_parameter": 1.7, "slope_cm-1_per_GPa": 1.2, "kinetic_energy_and_motion": "W 98%"}, {"frequency_cm-1": 147, "symmetry": "B2u", "allowed_in": "infrared", "gruneisen_parameter": 1.7, "slope_cm-1_per_GPa": 1.2, "kinetic_energy_and_motion": "W 99%"}, {"frequency_cm-1": 150, "symmetry": "B1u", "allowed_in": "infrared", "gruneisen_parameter": 3.1, "slope_cm-1_per_GPa": 2.3, "kinetic_energy_and_motion": "W 97%"}, {"frequency_cm-1": 150, "symmetry": "B1g", "allowed_in": "Raman", "gruneisen_parameter": 1.8, "slope_cm-1_per_GPa": 1.4, "kinetic_energy_and_motion": "W 91%"}, {"frequency_cm-1": 158, "symmetry": "Ag", "allowed_in": "Raman", "gruneisen_parameter": 1.7, "slope_cm-1_per_GPa": 1.3, "kinetic_energy_and_motion": "W 95%"}, {"frequency_cm-1": 164, "symmetry": "B1u", "allowed_in": "infrared", "gruneisen_parameter": 1.4, "slope_cm-1_per_GPa": 1.2, "kinetic_energy_and_motion": "Ti 79%, W 21%"}, {"frequency_cm-1": 174, "symmetry": "B3u", "allowed_in": "infrared", "gruneisen_parameter": 1.78, "slope_cm-1_per_GPa": 1.5, "kinetic_energy_and_motion": "Ti 82%, W 18%"}, {"frequency_cm-1": 181, "symmetry": "B3g", "allowed_in": "Raman", "gruneisen_parameter": 1.8, "slope_cm-1_per_GPa": 1.6, "kinetic_energy_and_motion": "Ti 85%"}, {"frequency_cm-1": 194, "symmetry": "B2u", "allowed_in": "infrared", "gruneisen_parameter": 1.43, "slope_cm-1_per_GPa": 1.4, "kinetic_energy_and_motion": "Ti 79%, W 21%"}, {"frequency_cm-1": 205, "symmetry": "B1g", "allowed_in": "Raman", "gruneisen_parameter": 2.04, "slope_cm-1_per_GPa": 2.1, "kinetic_energy_and_motion": "Ti 80%, W 20%"}, {"frequency_cm-1": 217, "symmetry": "B1u", "allowed_in": "infrared", "gruneisen_parameter": 1.8, "slope_cm-1_per_GPa": 1.9, "kinetic_energy_and_motion": "Ti 88%"}, {"frequency_cm-1": 218, "symmetry": "B2u", "allowed_in": "infrared", "gruneisen_parameter": 1.4, "slope_cm-1_per_GPa": 1.5, "kinetic_energy_and_motion": "Ti 98%"}, {"frequency_cm-1": 225, "symmetry": "B3u", "allowed_in": "infrared", "gruneisen_parameter": 2.08, "slope_cm-1_per_GPa": 2.3, "kinetic_energy_and_motion": "Ti 79%, W 21%"}, {"frequency_cm-1": 229, "symmetry": "Ag", "allowed_in": "Raman", "gruneisen_parameter": 1.41, "slope_cm-1_per_GPa": 1.6, "kinetic_energy_and_motion": "Ti 99%"}, {"frequency_cm-1": 246, "symmetry": "B3u", "allowed_in": "infrared", "gruneisen_parameter": 1.77, "slope_cm-1_per_GPa": 2.1, "kinetic_energy_and_motion": "Ti 87%"}, {"frequency_cm-1": 249, "symmetry": "B2u", "allowed_in": "infrared", "gruneisen_parameter": 0.86, "slope_cm-1_per_GPa": 1.1, "kinetic_energy_and_motion": "Ti 98%"}, {"frequency_cm-1": 262, "symmetry": "B1g", "allowed_in": "Raman", "gruneisen_parameter": 1.54, "slope_cm-1_per_GPa": 2.0, "kinetic_energy_and_motion": "Ti 94%"}, {"frequency_cm-1": 262, "symmetry": "Ag", "allowed_in": "Raman", "gruneisen_parameter": 1.1, "slope_cm-1_per_GPa": 1.4, "kinetic_energy_and_motion": "Ti 94%"}, {"frequency_cm-1": 263, "symmetry": "B3g", "allowed_in": "Raman", "gruneisen_parameter": 1.29, "slope_cm-1_per_GPa": 1.7, "kinetic_energy_and_motion": "Ti 98%"}, {"frequency_cm-1": 285, "symmetry": "B1u", "allowed_in": "infrared", "gruneisen_parameter": 1.23, "slope_cm-1_per_GPa": 1.7, "kinetic_energy_and_motion": "Ti 100%"}], "bulk_modulus_GPa": 203, "percent_change_of_axes_for_1_percent_of_volume": {"a": 0.35, "b": 0.35, "c": 0.3}}, "ground_state": {"method": "r²SCAN", "program": "dft", "energy_above_hull_meV_per_atom": 44, "magnetic_order": "antiferromagnetic"}, "notes_on_the_results": {"notes": ["If it's really a metal, free electrons largely hide the infrared lines.", "A separate calculation of its harmonic spectrum, by frozen waves, found no imaginary mode at its own wavevectors.", "The remaining notes are on the crystal's structure and ground state.", "Only some starts reach its moments, and DFT often gives such a metal moments that the real one lacks, so this one's may not be real."]}, "run_times": {"this_property": ["r²SCAN relaxation in a fixed cell, 8 runs (20 atoms, 288 k-points, spin-polarised): from 62 s (1 step) to 1.8 min (2 steps) on 16 vCPUs (AMD EPYC), summing to 12 min.", "r²SCAN finite-difference Γ-point phonons with their ground state, 3 runs (20 atoms, 288 k-points, spin-polarised): 55 to 63 min each on 16 vCPUs, summing to 3.0 h.", "Together these used 51 vCPU-hours."]}}